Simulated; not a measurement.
{"formula": "BaTiO3", "space_group": "P6_3/mmc", "property": "point defect", "of": {"defect": "La on Ba's site", "site": ["Ba", "2b", 0, 0, 0.25]}, "method": {"name": "r²SCAN supercell at one k-point, searched from several starting structures in PBEsol, relaxed in VASP, given its energies by single points in our DFT code, corrected for its size, and set against HSE06's band edges", "program": "VASP 6.6.1 for the supercells' structures, with our DFT code for their energies, our DFT code for the band edges and the permittivity, and pydefect 0.10.1 for the correction", "known_error": "Twenty donors' levels were 0.15 eV from measured ones on average, but the seven deeper than 0.1 eV were 0.4 off and the worst 1.4; formation energies were 0.5 eV off for Schottky and Frenkel pairs, nearly all in halides, and a like calculation of neutral oxygen vacancies was 0.8 eV off. All those tests but the oxygen vacancies' had VASP's energies for the supercells, and not our DFT code's. The cells weren't relaxed again in our DFT code, which would usually change the energies only slightly."}, "notes": ["Only the nearest neighbours are listed, so longer bonds may be left out. In such a compound of Ti, HSE06's gap may be too wide as well as too narrow, and the levels' depths err with it. The edges' error also passes into the formation energies of charged states, and of those with a shallow or localised carrier.", "The remaining notes are on the crystal's structure and ground state.", "The crystal lies 8 meV per atom above another structure of this formula, a measured one (COD 9016624) in space group R3m.", "A real form can lie above another if it is made at high pressure or temperature. DFT can also misrank two forms, as r²SCAN puts rutile above anatase, and hcp Co above bcc.", "The gap in r²SCAN is typically 20 to 30% too narrow, by our tests."], "caution": "Some of these results are doubtful; see the notes after them.", "structure": {"cell": {"a": 5.727, "c": 13.954}, "sites": [["Ba", "2b", 0, 0, 0.25], ["Ba", "4f", "1/3", "2/3", 0.097], ["Ti", "2a", 0, 0, 0], ["Ti", "4f", "1/3", "2/3", 0.6537], ["O", "6h", 0.5179, 0.0358, 0.25], ["O", "12k", 0.1652, 0.3304, 0.5806]], "relaxed_in": "r²SCAN", "starting_structure": "a measured one from the Crystallography Open Database"}, "values": {"host_band_gap_eV": 3.32, "stable_charges": [1, 0], "further_charges_may_be_stable": true, "transition_levels": [{"charges": "+1/0", "above_valence_band_eV": 3.31, "below_conduction_band_eV": 0.0, "kind": "shallow donor"}], "formation_energy_with_fermi_level_at_valence_band_top_eV": {"+1": -2.85, "0": 0.46}, "formation_energy_with_fermi_level_in_mid_gap_eV": -1.2, "growth_for_these_energies": {"favours_the_defect": "most", "chemical_potentials_from_elements_at_0_K_eV": {"La": -1.97, "Ba": -0.7}, "in_equilibrium_with": ["solid Ba₄LaTi₅O₁₅ (structure by analogy)"]}}, "ground_state": {"method": "r²SCAN", "program": "our DFT code", "energy_above_hull_meV_per_atom": 8, "magnetic_order": "none"}, "notes_on_the_results": {"notes": ["The perfect crystal gains by a distortion that a defect or a carrier set off in another calculation, so it is probably unstable at 0 K, and these numbers are for the undistorted form.", "Charges from +1 to −1 were calculated, in a supercell of 90 atoms whose images lie 9.9 Å apart. There, at one mean-value k-point, away from Γ, VASP relaxed eleven defect structures with PBEsol, and then, with r²SCAN, the best at each charge that the defect held. A relaxation stops, often at its first step in the second functional, once it is predicted to gain under 4 meV more in the first or 8 meV in the second, and that gain is counted. One that runs out of steps may have up to 50 meV left. The size correction (after Kumagai and Oba) uses a static permittivity taken as 121 to over 200 by axis. In our DFT code's perturbation theory with r²SCAN a polar vibration is imaginary, at 123i cm⁻¹, so the crystal has no static permittivity of its own, and that vibration is taken as real and very soft. Of two sites it is on the one that is lowest at a charge of +1, by 0.03 eV in PBEsol. Its other charges were started only there, and on another site its levels may differ.", "Aligned by the mean electrostatic potential, HSE06's valence-band top lies 0.72 eV below r²SCAN's, and its conduction-band bottom 0.40 eV above r²SCAN's, whose gap is 2.19 eV with the supercell's settings. Unless it is said below, a deep level stays put while those edges move, so its depth changes by that edge's shift.", "The formation energies and levels are from single points in our DFT code with r²SCAN, at the same k-point, on the structures that VASP relaxed: the perfect cell's and the defect's at a charge of +1. The elements' energies are our DFT code's too, as the chemical potentials are. The structures, the spins, the orbitals that decide which states count and the band masses are VASP's. So are r²SCAN's own gap and band edges above.", "The level (+1/0) is shallow: no deeper state of its electron was found by a search that began in PBEsol, and a hydrogen-like model with a calculated band mass of 0.73 free-electron masses binds it by under 0.01 eV.", "At a charge of +1, it has 12 O at 2.75 to 2.81 Å and 2 Ti at 3.49 Å, where Ba had 12 O at 2.87 Å and 2 Ti at 3.49 Å.", "Where La has a partly filled d or f shell, its levels are less sure, since r²SCAN misplaces such a shell. At a charge of −1 the extra electrons spread widely from each of the search's usual starting structures that settled in PBEsol, whose conduction band lies too low. So four distorted starting structures were relaxed again at a k-point where that band lies 0.19 eV higher. None gave a settled structure with those electrons localised in the gap. A DX centre isn't ruled out.", "O₂ is taken as no richer than at 1000 K and 1 bar, and all else is at 0 K. With the Fermi level less than 2.85 eV above the valence-band top its energy is below zero, so it would form until it had pushed the Fermi level back."]}, "run_times": {"this_property": ["Our DFT code, r²SCAN single point (30 atoms, 32 k-points): 21 s on 4 vCPUs (Intel Xeon Platinum 8488C).", "Our DFT code, HSE06 single point (30 atoms, 32 k-points): 66 s on 16 vCPUs (AMD EPYC).", "Our DFT code, r²SCAN single point with band energies (30 atoms, 75 k-points, bands at 4 k-points): 23 s on 4 vCPUs (Intel Xeon 6975P-C).", "Our DFT code, r²SCAN DFPT Γ-point phonons, permittivity and Born charges with their ground state (30 atoms, 50 k-points, further k-points of its own for the field's response): 1.8 min on 16 vCPUs (AMD EPYC).", "pydefect, finite-size charge corrections, 17 runs: 2 to 5 s each on 4 vCPUs, summing to 44 s.", "Our DFT code, r²SCAN single point, 2 runs (90 atoms, 1 k-point): 34 s and 92 s (charged cell) on 4 vCPUs (Intel Xeon).", "Its runs, timed or not, include those on the perfect crystal, and any on an element, but not those behind its hull of competing phases."]}}